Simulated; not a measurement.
{"formula": "LaY2GaC", "space_group": "P4/mmm", "property": "electric field gradients and quadrupole couplings", "method": {"name": "r²SCAN", "program": "dft", "known_error": "In our tests on 74 crystals, 83 quadrupole couplings of various elements lay typically 10% from the measured ones, and within 25% four times in five, though small ones can be far off."}, "notes": ["The gradients are for atoms at rest. Vzz is the tensor's principal value of largest size. A coupling is the size of eQVzz/h, for the isotope's tabulated quadrupole moment Q (Stone, IAEA, INDC(NDS)-0833, 2021)."], "caution": "Some of these results are doubtful; see the notes after them.", "values": {"sites": {"La": {"Vzz_1e21_V_per_m2": -29.8, "asymmetry": 0.0, "isotope": "139La", "quadrupole_coupling_size_MHz": 149, "highest_NQR_line_MHz": 31.8}, "Y": {"Vzz_1e21_V_per_m2": -24.5, "asymmetry": 0.08}, "Ga": {"Vzz_1e21_V_per_m2": 2.41, "asymmetry": 0.0, "Vzz_axis": "along c", "isotope": "69Ga", "quadrupole_coupling_size_MHz": 9.97, "highest_NQR_line_MHz": 4.99}, "C": {"Vzz_1e21_V_per_m2": -0.18, "asymmetry": 0.0}}}, "structure": {"cell": {"a": 4.903, "c": 5.138}, "sites": [["La", "1a", 0, 0, 0], ["Y", "2e", 0, 0.5, 0.5], ["Ga", "1c", 0.5, 0.5, 0], ["C", "1b", 0, 0, 0.5]], "relaxed_in": "r²SCAN", "starting_structure": "a calculated one from the Alexandria database"}, "ground_state": {"method": "r²SCAN", "program": "dft", "energy_above_hull_meV_per_atom": 73, "magnetic_order": "none"}, "notes_on_the_results": {"notes": ["By Löwdin's projections, Ga's p orbital along the axis of Vzz holds 0.90 electrons, and the two across it 0.89 each on average. These counts move charge from anions to cations, so they compare only between sites with like neighbours, and to about 0.03 electron. In our tests an imbalance of under 0.2 electron followed the gradient poorly.", "At La, Y and C, a coarser mesh of k-points may change the gradient by up to a quarter, or by 0.04 × 10²¹ V/m² where it is small."]}, "run_times": {"this_property": ["r²SCAN single point with electric field gradients, 2 runs (5 atoms): 16 s (1,458 k-points) and 30 s (3,136 k-points) on 4 vCPUs (AMD EPYC).", "r²SCAN single point (5 atoms, 686 k-points): 12 s on 4 vCPUs (AMD EPYC).", "Together these used 3.9 vCPU-minutes."]}}